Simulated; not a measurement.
{"formula": "K2AgF5", "space_group": "C2/c", "property": "relaxed structure and formation energy", "method": {"name": "r²SCAN", "program": "dft", "known_error": "On oxides and halides in our tests, it missed measured formation enthalpies by 0.07 eV per atom and volumes by 1% on average. Its competing phases and elements may have used any of our builds. Put on one zero, their energies agreed within 0.13 meV per atom in nine of ten, but about one magnetic run in fifty ended in another state."}, "notes": ["In our tests the cohesive energies of 22 transition metals missed by 0.4 eV per atom on average, and a compound carries its elements' errors in proportion.", "A label such as F1 counts that element's sites, in the structure's order.", "The formation energy is relative to bcc K, fcc Ag and F₂ molecules.", "Its gap is called direct or indirect in the zone of the magnetic cell, which is twice as large as the crystal's primitive cell and folds its bands.", "r²SCAN can choose the wrong magnetic order, or give one to a crystal that really has none."], "caution": "Some of these results are doubtful; see the notes after them.", "structure": {"cell": {"a": 12.086, "b": 6.018, "c": 8.267, "beta": 109.95}, "sites": [["K", "8f", 0.171, 0.4874, 0.3355], ["Ag", "4a", 0, 0, 0], ["F", "4e", 0, 0.0338, 0.25], ["F", "8f", 0.1292, 0.241, 0.5741], ["F", "8f", 0.1323, 0.234, 0.0566]], "relaxed_in": "r²SCAN", "before_relaxation": {"source": "a calculated one from the Alexandria database", "space_group": "C2/c", "cell": {"a": 12.245, "b": 5.963, "c": 8.621, "beta": 110.3}, "sites": [["K", "8f", 0.167, 0.4704, 0.3332], ["Ag", "4a", 0, 0, 0], ["F", "4e", 0, 0.0776, 0.25], ["F", "8f", 0.1284, 0.2473, 0.5843], ["F", "8f", 0.1325, 0.2298, 0.0449]]}}, "values": {"formation_energy_eV_per_atom": -2.161, "energy_above_hull_meV_per_atom": 24, "cohesive_energy_eV_per_atom": 3.28, "band_gap_eV": 0.65, "gap_is_direct": false, "least_direct_gap_eV": 0.68, "density_g_per_cm3": 3.3, "volume_Å3_per_atom": 17.66, "magnetic_order": "antiferromagnetic", "kind_of_order_is_decided_in_this_method": true, "net_moment_μB_per_formula_unit": 0.0, "dimensions_of_bonding": 3, "is_polar": false, "nearest_neighbours_Å": {"Ag–F": 2.06, "K–F": 2.62}, "neighbours": {"K": "7 F (6 at 2.62 to 2.68 and 1 at 3.35 Å) [1 more F at 3.82 Å]", "Ag": "6 F (2 at 2.06, 2 at 2.07 and 2 at 2.08 Å) [AgF₆ octahedron]", "F1": "2 Ag at 2.08 Å (169° apart) and 2 K at 3.35 Å", "F2": "1 Ag at 2.07 Å and 3 K (1 at 2.62 and 2 at 2.65 Å)", "F3": "1 Ag at 2.06 Å and 3 K (1 at 2.64, 1 at 2.67 and 1 at 2.68 Å)"}, "shortest_distances_of_other_pairs_Å": {"K–Ag": 3.74, "K–K": 3.88}, "lowest_mixture_of_other_formulas": [{"formula": "K3AgF6", "space_group": "P2_1/c", "share_of_atoms": 0.625, "formation_energy_eV_per_atom": -2.34, "structure_is_from": "Alexandria"}, {"formula": "KAgF4", "space_group": "I4/mcm", "share_of_atoms": 0.375, "formation_energy_eV_per_atom": -1.927, "structure_is_from": "the Materials Project"}], "energy_above_that_mixture_meV_per_atom": 24}, "notes_on_the_results": {"notes": ["DFT reaches this structure both by itself and after a learned potential has taken the relaxation's first steps. No distortion of lower symmetry was looked for, except any that an order of spins or orbitals brings, so the crystal may be unstable against one.", "The hull is built from a list of measured and predicted phases of these elements, in the same method. Most of those were relaxed by a learned potential and then loosely by DFT, which in a few left the potential's cell as it was. Where a further search of such a phase's structure and magnetic order ended lower and lowers the hull, that result counts.", "Through its 6 F, Ag shares corners with 2 Ag (Ag–F–Ag 169°). That count leaves out K.", "Another structure of this formula, one from Alexandria in space group C2/c too but with its atoms arranged differently, lies 13 meV per atom above the crystal.", "Without a U, the gap in r²SCAN of a compound with moments on an open d shell can be several times too narrow."]}, "run_times": {"relaxation_and_ground_state": ["The learned potential PET-MAD, first guess at the structure, which DFT may not use (16 atoms): 16 s on 4 vCPUs (AMD EPYC).", "r²SCAN single point, 4 runs (16 atoms): from 17 s to 24 s (both of those: 36 k-points, spin-polarised) on 4 vCPUs (Intel Xeon), summing to 88 s.", "r²SCAN single point, 18 runs (spin-polarised): from 4 s (16 atoms, 72 k-points, light settings) to 19 s (32 atoms, 90 k-points) on 16 vCPUs, summing to 3.5 min.", "r²SCAN relaxation, 7 runs (spin-polarised): from 17 s (16 atoms, 144 k-points, 6 steps) to 62 s (16 atoms, 384 k-points, 11 steps) on 16 vCPUs, summing to 3.9 min.", "r²SCAN single point with band energies, 3 runs (32 atoms, 90 k-points, spin-polarised): from 61 s (bands at 34 k-points) to 79 s (bands at 59 k-points) on 16 vCPUs, summing to 3.4 min.", "Together these used 3.0 vCPU-hours."]}}